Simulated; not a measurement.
{"formula": "La4YIn5", "space_group": "P4/mmm", "property": "electric field gradients and quadrupole couplings", "method": {"name": "r²SCAN", "program": "dft", "known_error": "In our tests on 74 crystals, 83 quadrupole couplings of various elements lay typically 10% from the measured ones, and within 25% four times in five, though small ones can be far off."}, "notes": ["The gradients are for atoms at rest. Vzz is the tensor's principal value of largest size. A coupling is the size of eQVzz/h, for the isotope's tabulated quadrupole moment Q (Stone, IAEA, INDC(NDS)-0833, 2021). A site's number counts its element's sites in the structure's order.", "Spin–orbit coupling is left out, which can move the gradients at and beside In. In our tests it moved some heavy elements' by next to nothing, and Bi's in Bi₂Se₃ by over half."], "caution": "Some of these results are doubtful; see the notes after them.", "structure": {"cell": {"a": 3.876, "c": 20}, "sites": [["La", "2g", 0, 0, 0.192], ["La", "2g", 0, 0, 0.3973], ["Y", "1a", 0, 0, 0], ["In", "1d", 0.5, 0.5, 0.5], ["In", "2h", 0.5, 0.5, 0.0875], ["In", "2h", 0.5, 0.5, 0.2943]], "relaxed_in": "r²SCAN", "starting_structure": "a calculated one from the Alexandria database"}, "values": {"sites": {"La1": {"Vzz_1e21_V_per_m2": -2.48, "asymmetry": 0.0, "isotope": "139La", "quadrupole_coupling_size_MHz": 12.3, "highest_NQR_line_MHz": 2.64}, "La2": {"Vzz_1e21_V_per_m2": -1.68, "asymmetry": 0.0, "isotope": "139La", "quadrupole_coupling_size_MHz": 8.39, "highest_NQR_line_MHz": 1.8}, "Y": {"Vzz_1e21_V_per_m2": 1.63, "asymmetry": 0.0}, "In1": {"Vzz_1e21_V_per_m2": -2.86, "asymmetry": 0.0, "Vzz_axis": "along c", "isotope": "115In", "quadrupole_coupling_size_MHz": 53.4, "highest_NQR_line_MHz": 8.9}, "In2": {"Vzz_1e21_V_per_m2": 0.41, "asymmetry": 0.0, "Vzz_axis": "along c (towards a neighbouring In)", "isotope": "115In", "quadrupole_coupling_size_MHz": 7.63, "highest_NQR_line_MHz": 1.27}, "In3": {"Vzz_1e21_V_per_m2": -2.67, "asymmetry": 0.0, "Vzz_axis": "along c", "isotope": "115In", "quadrupole_coupling_size_MHz": 49.8, "highest_NQR_line_MHz": 8.31}}}, "ground_state": {"method": "r²SCAN", "program": "dft", "energy_above_hull_meV_per_atom": 19, "magnetic_order": "none"}, "notes_on_the_results": {"notes": ["At In2, a coarser mesh of k-points changes the gradient by 22%.", "At In3, a coarser mesh of k-points changes the gradient by 6%.", "By Löwdin's projections, In1's p orbital along the axis of Vzz holds 0.75 electrons, and the two across it 0.71 each on average; In2's p orbital along the axis of Vzz holds 0.74 electrons, and the two across it 0.76 each on average; In3's p orbital along the axis of Vzz holds 0.75 electrons, and the two across it 0.71 each on average. These counts move charge from anions to cations, so they compare only between sites with like neighbours, and to about 0.03 electron. In our tests an imbalance of under 0.2 electron followed the gradient poorly.", "At La1, La2 and Y, a coarser mesh of k-points may change the gradient by up to a quarter, or by 0.04 × 10²¹ V/m² where it is small."]}, "run_times": {"this_property": ["r²SCAN single point with electric field gradients, 2 runs (10 atoms): 14 s (676 k-points) and 16 s (1,350 k-points) on 16 vCPUs (AMD EPYC).", "r²SCAN single point (10 atoms, 324 k-points): 29 s on 4 vCPUs (AMD EPYC).", "Together these used 9.9 vCPU-minutes."]}}